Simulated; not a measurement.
{"formula": "Zr3Ni2Pt2As4", "space_group": "Pm", "property": "plasma frequency and Fermi velocity", "method": {"name": "r²SCAN", "program": "The DFT code and BoltzTraP2 26.3.1", "known_error": "In our tests on 28 metals, its plasma frequencies missed the measured ones by 13% in the median and were mostly too high, most of all in the magnets Fe and FeSn, at 1.7 and 2.6 times the measured."}, "notes": ["BoltzTraP2 interpolated the bands from 2178 irreducible k-points. The sums over the Fermi surface are at 300 K, without spin–orbit coupling. The plasma frequency is Drude's, unscreened. All electrons are taken to have one mean free path λ, which isn't calculated. Correlations that make electrons heavier are left out."], "caution": "Some of these results are doubtful; see the notes after them.", "structure": {"cell": {"a": 6.569, "b": 3.883, "c": 7.421, "beta": 90.42}, "sites": [["Zr", "1a", 0, 0, 0], ["Zr", "1a", 0.484, 0, 0.8676], ["Zr", "1b", 0.5519, 0.5, 0.4941], ["Ni", "1a", 0.3961, 0, 0.2359], ["Ni", "1b", 0.6378, 0.5, 0.1286], ["Pt", "1a", 0.8614, 0, 0.6086], ["Pt", "1b", 0.1905, 0.5, 0.7441], ["As", "1a", 0.2492, 0, 0.5288], ["As", "1a", 0.766, 0, 0.2855], ["As", "1b", 0.2742, 0.5, 0.094], ["As", "1b", 0.7733, 0.5, 0.828]], "relaxed_in": "r²SCAN", "starting_structure": "a calculated one from the Open Quantum Materials Database"}, "values": {"plasma_frequency_eV": 1.05, "rms_fermi_velocity_1e5_m_per_s": 1.72, "resistivity_times_mean_free_path_1e-16_ohm_m2": 82.4, "lowest_plasma_frequency_eV": 0.87, "highest_plasma_frequency_eV": 1.16, "resistivity_times_mean_free_path_along_best_axis_1e-16_ohm_m2": 63.7, "resistivity_times_mean_free_path_along_worst_axis_1e-16_ohm_m2": 123}, "ground_state": {"method": "r²SCAN", "program": "dft", "energy_above_hull_meV_per_atom": 78, "magnetic_order": "none"}, "notes_on_the_results": {"notes": ["The plasma frequency is 1.16 eV at 6° from c, 1.09 along b and 0.87 at 6° from the normal to the bc plane, with a root mean square of 1.05. On their own k-mesh, these sums have 0.25 states per eV and atom at the Fermi level.", "The resistivity times λ is 63.7 × 10⁻¹⁶ Ω m² at 6° from c, 79.4 along b and 123 at 6° from the normal to the bc plane, with a harmonic mean of 82.4.", "In this method it has few carriers, whose number rests on a slight overlap of the bands, so these figures are only rough."]}, "run_times": {"this_property": ["r²SCAN single point with band energies, 8 runs (11 atoms, 240 k-points): from 17 s (bands at 110 k-points) to 54 s (bands at 1,089 k-points) on 16 vCPUs (AMD EPYC), summing to 5.0 min.", "BoltzTraP2, band interpolation and Boltzmann transport, 4 runs (11 atoms, 4 bands): from 3 s (110 irreducible k-points) to 26 s (2,178 irreducible k-points) on 4 vCPUs (AMD EPYC), summing to 36 s.", "Together these used 82 vCPU-minutes."]}}